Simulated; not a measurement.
{"step": "CH3CH2I* → C2H5* + I*", "covered_by": "hfac*, 3 in the cell, or 1.9 a nm²", "abbreviations": {"hfac": "hexafluoroacetylacetonate, C5HO2F6"}, "face": "Ir(111)", "about": "Part of a network of reactions for the thermal atomic layer deposition of Ir on itself. The slab was cut from the crystal at rev-vdW-DF2's lattice (a = 3.859 Å), and is 11.1 Å thick, with its lowest 67% of atoms held. In rev-vdW-DF2's tests of this slab with Cl, CO and an adatom, a finer k-mesh than the energies' moved an energy of adsorption by up to 0.02 eV (1.0%), a wider cell (where the site was the same) by 0.05 eV (2.3%), and more held layers by 0.06 eV (2.9%), where the percentages are of those energies' mean size.", "method": "Plane-wave PAW DFT in our DFT code. rev-vdW-DF2 made the structures and vibrations, from starts that learned potentials proposed, and r²SCAN+rVV10, optB88-vdW and RPBE are single points on those structures. optB88-vdW is close kin to rev-vdW-DF2, so their agreement shows little. RPBE has no dispersion, so it binds large fragments too weakly, to the slab and to each other. A star marks what is adsorbed. Energies are electronic, with no zero-point energy unless they say so. PET-MAD ran with D3 dispersion. The slab is Ir150, with its lowest 100 atoms held, in a cell of 1.61 nm² by 30 Å, with a dipole correction. Its k-mesh is 2×2 shifted for structures and 3×3 shifted for energies, which are extrapolated from a Gaussian smearing of 0.2 eV. Each energy had a search for lower electronic states. rev-vdW-DF2's also tested for a magnet, and the other methods have spin only where it found one. In a bond or a structure the slab's atoms are marked (s) and the layer's (l), and z is from the slab's highest atom under the layer alone. Atoms count as bonded within 1.22 times the sum of their covalent radii plus 0.1 Å, and hollows of different stacking aren't told apart. Wavenumbers are with the slab held still, so by the reduced mass the stretch of a bond to one of its atoms is too low, by up to about half where that atom is much the lighter. The layer is held still too, so the stretch of a heavy atom's bond to one of its light atoms can be several times too low. The layer's copies are spectators, and whatever the equation names is added to them. Every structure has that same count, which stay whole on the slab but are arranged anew, and its energy is taken against the layer alone, as its own search arranged it, which needn't be the lowest way. What is added can squeeze the spectators into the rest of a small cell, which can cost more than on a wide face at this coverage. Only a metal atom that is added, bare or in a complex, may bond to spectators, and not if one of its ligands is their like. Any other bond to one counts as another species, and so as another step. Whether such a layer would form, or last at a process's temperature, isn't tested here. Each reactant and product is at its lowest found, in a cell of its own with the whole layer.", "the_layer_alone_in_rev-vdW-DF2": {"copies_by_their_bonds": {"C to 1 Ir (×2); O to 1 Ir (×2)": 3}}, "search": "The learned potential PET-MAD began 18 scans and 40 guesses with the bonds half made, tried tops in 112 further arrangements of the spectators, and refined the lowest. DFT tried 3 of its lowest paths, and a lower one may exist. Moves between sites, of the spectators too, are taken to be faster than the step.", "known_errors": ["Against 15 barriers of small molecules on Ru, Rh, Ir and NiAl, derived from measurements (three are those of functionals that match molecular beams, one of them RPBE), the mean absolute error was 0.41 eV (46% of the mean size) in rev-vdW-DF2, 0.50 (55%) in r²SCAN+rVV10, 0.35 (39%) in optB88-vdW and 0.16 (18%) in RPBE. On average rev-vdW-DF2 put the 7 from the gas 0.56 eV (77%) too low, the 5 splittings on the surface 0.29 eV (31%) too low and the 3 recombinations 0.28 eV (22%) too high. In rev-vdW-DF2, 29 differences between them of over 0.2 eV (0.87 on average) were 58% off, and 86% had the right sign. So rev-vdW-DF2 missed our pass mark (0.2 eV and 25%, with differences under 50% off and 85% right in sign). RPBE met it. Trends between faces are barely tested. No measured case had a halogen, a precursor or a large ligand, or was on Mo or a silicide.", "That check is of clean faces. Among spectators only two values were checked, water's binding among O on Ru and CO's barrier to burning among O on Rh (with 0.44 of a layer, against the measured 0.5), and the mean absolute error was 0.18 eV (20% of the mean size) in rev-vdW-DF2, 0.33 (37%) in r²SCAN+rVV10, 0.18 (21%) in optB88-vdW and 0.27 (30%) in RPBE. These are too few for a pass.", "A lower arrangement may exist. A fragment that is no step's reactant has seldom had such a start.", "Of 161 random states and tops on covered faces, a search twice as long from another seed found one lower by over 0.1 eV for 29 (18%), by 1.12 eV at most, and only a higher one for 25. It found one for 1 of the 2 that had none.", "In 14 random cases with no spin in the narrower cells, VASP's r²SCAN+rVV10 gave the saddles' heights over their two ends within 0.008 eV of this program's on average (1.0% of their mean size), and 0.04 eV at worst."], "outcome": "The top is a saddle that was converged on DFT's forces, with a negative curvature along its mode. DFT relaxations from its two sides gave the structures before and after it. Those could stop at 0.05 eV/Å, so either may be a shelf and no true minimum.", "top_above_the_reactants_eV": {"covered": {"rev-vdW-DF2": 0.31, "r²SCAN+rVV10": 0.37, "optB88-vdW": 0.38}, "clean": {"rev-vdW-DF2": 0.21, "r²SCAN+rVV10": 0.22, "optB88-vdW": 0.23, "RPBE": 0.28}}, "top_above_the_free_molecule_eV": {"covered": {"rev-vdW-DF2": -0.92, "r²SCAN+rVV10": -1.22, "optB88-vdW": -0.98, "RPBE": 0.74, "range": "1.96 eV, 203% of their mean size (0.30 eV without RPBE)", "signs": "differ, but only by RPBE's"}, "clean": {"rev-vdW-DF2": -0.96, "r²SCAN+rVV10": -1.19, "optB88-vdW": -0.9, "RPBE": 0.13}}, "top_above_the_products_eV": {"covered": {"rev-vdW-DF2": 1.4, "r²SCAN+rVV10": 1.58, "optB88-vdW": 1.43, "RPBE": 1.3, "range": "0.28 eV, 20% of their mean size (0.18 eV without RPBE)"}, "clean": {"rev-vdW-DF2": 1.49, "r²SCAN+rVV10": 1.67, "optB88-vdW": 1.49, "RPBE": 1.35}}, "reaction_energy_eV": {"covered": {"r²SCAN+rVV10": -1.2, "optB88-vdW": -1.04, "signs": "agree"}, "clean": {"rev-vdW-DF2": -1.28, "r²SCAN+rVV10": -1.45, "optB88-vdW": -1.26, "RPBE": -1.07}}, "rise_of_the_top_from_the_clean_face_eV": {"rev-vdW-DF2": 0.04, "r²SCAN+rVV10": -0.03, "optB88-vdW": -0.07, "RPBE": 0.61, "range": "0.68 eV, 363% of their mean size (0.11 eV without RPBE)", "signs": "differ"}, "rates": {"about": "By transition-state theory, at kT/h over the highest in free energy of the top and the two sides, with no tunnelling, diffusion or count of equivalent paths. Where two fragments meet, a constant is per site, and is to be multiplied by both coverages. The adsorbate's atoms vibrate harmonically on a rigid slab, with imaginary modes and those under 50 cm⁻¹ raised to that, which understates the entropy of what is loosely bound. They leave out the layer's own vibrations and the entropy of its arrangements.", "°C": [200, 300, 400], "forward": {"rev-vdW-DF2_zero_point_change_to_the_top_eV": -0.14, "rev-vdW-DF2_prefactor_over_the_top_at_300_°C_per_s": "2.1e+12", "log10_rate_constant_per_s": {"rev-vdW-DF2": [10.4, 10.8, 11.1], "r²SCAN+rVV10": [9.8, 10.3, 10.6], "optB88-vdW": [9.7, 10.2, 10.5], "RPBE": [11.6, 11.7, 11.9], "range": [1.9, 1.5, 1.4], "range_without_RPBE": [0.7, 0.6, 0.6]}}, "backward": {"rev-vdW-DF2_zero_point_change_to_the_top_eV": -0.12, "rev-vdW-DF2_prefactor_over_the_top_at_300_°C_per_s": "1.1e+13", "log10_rate_constant_per_s": {"rev-vdW-DF2": [-0.6, 1.8, 3.6], "r²SCAN+rVV10": [-2.5, 0.3, 2.2], "optB88-vdW": [-0.9, 1.6, 3.3], "RPBE": [0.5, 2.7, 4.3], "range": [3.0, 2.4, 2.1], "range_without_RPBE": [1.9, 1.5, 1.4]}}, "from_the_gas": {"about": "Of an ideal gas that is trapped at every collision, and then either leaves or takes this step, on 15 sites a nm². It assumes a free way to where the path begins, which may be a ready hole in the layer, so the real chance may be orders of magnitude lower.", "collisions_per_site_and_s_at_10_Pa": [6500.0, 5900.0, 5400.0], "log10_chance_per_collision_if_the_way_in_is_free": {"rev-vdW-DF2": [0.0, 0.0, 0.0], "r²SCAN+rVV10": [0.0, 0.0, 0.0], "optB88-vdW": [0.0, 0.0, 0.0], "RPBE": [-11.3, -9.9, -9.0], "range": [11.3, 9.9, 9.0], "range_without_RPBE": [0.0, 0.0, 0.0]}}}, "in_rev-vdW-DF2": {"apart": {"CH3CH2I*": "I to 1 Ir", "C2H5*": "C to 1 Ir", "I*": "I to 3 Ir"}, "along_the_path": {"before": {"eV_against_the_top_on_the_structures_mesh": -0.2, "parting_C5–I8_Å": 2.25, "bonded": "I to 3 Ir"}, "top": {"eV_against_the_top_on_the_structures_mesh": 0.0, "parting_C5–I8_Å": 2.74, "bonded": "H to 1 Ir; I to 3 Ir"}, "after": {"eV_against_the_top_on_the_structures_mesh": -0.45, "parting_C5–I8_Å": 3.44, "bonded": "H to 1 Ir; I to 3 Ir"}}, "at_the_top": {"bonds_to_the_slab_Å": {"H3–Ir(s)": [1.91], "I8–Ir(s)": [2.72, 2.73, 2.77]}, "own_bonds_Å": {"C1–H2": 1.1, "C1–H3": 1.24, "C1–C5": 1.42}, "bader_charge_e": 0.4, "bader_charges_e": {"C1": -0.03, "H2": 0.12, "H3": 0.03, "H4": 0.05, "C5": -0.08, "H6": 0.08, "H7": 0.06, "I8": 0.18}, "work_function_eV": {"the_layer_alone": 6.14, "with_it": 5.55}, "wavenumbers_cm-1": "128i 61 66 81 107 124 204 288 362 588 757 838 920 970 1116 1174 1253 1405 1457 1616 2969 3041 3081 3139", "to_the_nearest_spectators_Å": ["H2–O(l) 2.22", "H2–F(l) 2.81", "I8–F(l) 3.49"], "structure_Å": "C1 0.00 0.00 3.03; H2 0.32 -1.05 2.98; H3 -0.14 0.17 1.81; H4 0.82 0.68 3.27; C5 -1.22 0.24 3.72; H6 -1.99 -0.53 3.76; H7 -1.29 1.05 4.45; I8 -2.75 1.86 2.12; Ir(s) 0.00 0.31 -0.08; Ir(s) -2.75 0.29 -0.11; Ir(s) -4.16 2.71 -0.11; Ir(s) -1.34 2.71 -0.07; O(l) 1.45 -2.60 1.86; F(l) -1.34 -3.33 2.95; F(l) -5.50 3.79 3.05"}}, "notes": ["Some of the clean face's values are from a cell of another width.", "Past the top further bonds part, to give C2H4* + H* + I*, so the path doesn't end at the equation's products.", "In RPBE the reactant lies above the free molecule at this structure, so barriers and rates from that state mean little there."], "doubts": ["The barrier to getting through the layer from the gas has no estimate here, and may be what limits this step."], "run_times": ["a search for a fragment's layers with the learned potential PET-MAD (234 atoms): 5,997 s on 16 vCPUs (AMD EPYC).", "anneals by molecular dynamics, and relaxations with a learned potential, and not DFT (192 atoms): 169 s on one shared H100.", "relaxations with a learned potential, and not DFT (192 atoms): 3 s on one shared H100.", "rev-vdW-DF2 relaxation of a slab in our DFT code, 4 runs (192 atoms): 476 to 725 s each on 16 vCPUs (AMD EPYC).", "a run of our DFT code that needed more memory, 3 runs (192 to 200 atoms): 291 to 481 s each on 16 vCPUs (AMD EPYC).", "a run of our DFT code that needed more memory (192 atoms): 1,212 s on 32 vCPUs (AMD EPYC).", "rev-vdW-DF2 single point on a slab in our DFT code, with a search for lower electronic states (192 atoms): 1,584 s on 60 vCPUs (Intel Xeon).", "a search for a fragment's poses with the learned potential PET-MAD (158 atoms): 838 s on 16 vCPUs (AMD EPYC).", "a search for a step's saddles with the learned potential PET-MAD, 2 runs (158 to 200 atoms): 3,293 to 4,808 s each on 16 vCPUs (Intel Xeon).", "a search for a fragment's poses among spectators with the learned potential PET-MAD (200 atoms): 1,347 s on 16 vCPUs (AMD EPYC).", "rev-vdW-DF2 search for a saddle and its ends in our DFT code, with the learned potential PET-MAD choosing the steps (200 atoms): 3,670 s on 16 vCPUs (AMD EPYC).", "rev-vdW-DF2 single point on a slab in our DFT code, with a search for lower electronic states, 2 runs (192 to 200 atoms): 952 to 1,171 s each on 32 vCPUs (AMD EPYC).", "r²SCAN+rVV10 single point on a slab in our DFT code, with a search for lower electronic states, 2 runs (192 to 200 atoms): 1,039 to 1,109 s each on 16 vCPUs (AMD EPYC, Intel Xeon).", "optB88-vdW single point on a slab in our DFT code, with a search for lower electronic states, 2 runs (192 to 200 atoms): 357 to 558 s each on 16 vCPUs (AMD EPYC, Intel Xeon).", "RPBE single point on a slab in our DFT code, with a search for lower electronic states, 2 runs (192 to 200 atoms): 280 to 304 s each on 16 vCPUs (AMD EPYC).", "rev-vdW-DF2 single point on a slab in our DFT code, with a search for lower electronic states (192 atoms): 203 s on 16 vCPUs (AMD EPYC).", "rev-vdW-DF2 force constants of an adsorbate by finite differences in our DFT code, 2 runs (200 atoms): 1,715 to 1,880 s each on 16 vCPUs (AMD EPYC, Intel Xeon)."]}